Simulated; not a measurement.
{"formula": "SrNp4O12", "space_group": "C2/m", "property": "Bader charges", "method": {"name": "r²SCAN+U (U = 1 eV on Np), with Bader's analysis of the density", "program": "our DFT code", "known_error": "In our tests on over 100 crystals, our DFT code's and VASP's mean charges of an element differed by 0.01 e in the median, and by about 0.3 e at most, in perchlorates, where our DFT code's match a calculation with all the electrons."}, "notes": ["Sites are numbered by element in the order of the structure's list, and are given only where an element's atoms differ by 0.05 e or more.", "A Bader charge is not an oxidation state: in a salt it's usually smaller, and in an alloy it also counts how the atoms share the space.", "Our own script averages the atoms' charges, and gives any maximum of the density on a bond between two like atoms of a non-metal or metalloid to those atoms.", "The values leave out spin–orbit coupling.", "The remaining notes are on the crystal's structure and ground state.", "The ground state's moments on neptunium are the spins alone, without the orbital moments that spin–orbit coupling brings. The real moments on neptunium, and their order, may be quite different, or they may vanish.", "With spin–orbit coupling a gap in r²SCAN+U is usually too narrow, so it needn't be nearer the real one than the gap without.", "r²SCAN+U can choose the wrong magnetic order, or give one to a crystal that really has none.", "With a U, an order of the f orbitals can distort a crystal far more than it really does."], "structure": {"cell": {"a": 11.598, "b": 8.344, "c": 8.295, "beta": 133.31}, "sites": [["Sr", "2a", 0, 0, 0], ["Np", "4e", 0.25, 0.25, 0], ["Np", "4f", 0.25, 0.25, 0.5], ["O", "4i", 0.2176, 0, 0.4289], ["O", "4i", 0.2379, 0, 0.0277], ["O", "8j", 0.0253, 0.2495, 0.8154], ["O", "8j", 0.231, 0.2298, 0.7203]], "relaxed_in": "r²SCAN+U (U = 1 eV on Np)", "starting_structure": "a calculated one from the Alexandria database"}, "values": {"mean_charges_e": {"Sr": 1.65, "Np": 2.83, "O": -1.08}, "charges_of_unlike_sites_e": {"Np1": 2.9, "Np2": 2.76, "O1": -1.17, "O2": -1.1, "O3": -1.05, "O4": -1.06}, "mean_basin_volumes_Å3": {"Sr": 16.0, "Np": 15.3, "O": 16.5}}, "ground_state": {"method": "r²SCAN+U", "program": "our DFT code", "energy_above_hull_meV_per_atom": 74, "magnetic_order": "antiferromagnetic"}, "notes_on_the_results": {"notes": ["The basins leave out 6% of the cell, where the density is under 0.001 electrons per bohr³.", "The remaining notes are on the crystal's structure and ground state.", "The crystal's relaxation began in space group I4/mmm with 17 atoms in the primitive cell, and didn't keep that symmetry."]}, "run_times": {"this_property": ["Our DFT code, r²SCAN+U single point with Bader charges (17 atoms, 144 k-points, spin-polarised): 96 s on 16 vCPUs (Intel Xeon)."]}}